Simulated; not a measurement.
{"formula": "Sr3Au2Sb2", "space_group": "C2/m", "property": "electric field gradients and quadrupole couplings", "method": {"name": "r²SCAN+rVV10", "program": "dft", "known_error": "These runs use's own PAW data, which differ from the ground state's."}, "notes": ["The gradients are for atoms at rest. Vzz is the tensor's principal value of largest size. A coupling is the size of eQVzz/h, for the isotope's tabulated quadrupole moment Q (Stone, IAEA, INDC(NDS)-0833, 2021). A site's number counts its element's sites in the structure's order.", "Spin–orbit coupling is left out, which can move the gradients at and beside Au and Sb. In our tests it moved some heavy elements' by next to nothing, and Bi's in Bi₂Se₃ by over half."], "caution": "Some of these results are doubtful; see the notes after them.", "structure": {"cell": {"a": 11.668, "b": 4.718, "c": 8.064, "beta": 109.56}, "sites": [["Sr", "2a", 0, 0, 0], ["Sr", "4i", 0.1677, 0, 0.6499], ["Au", "4i", 0.3134, 0, 0.0613], ["Sb", "4i", 0.4551, 0, 0.6684]], "relaxed_in": "r²SCAN+rVV10", "starting_structure": "a calculated one from the Alexandria database"}, "values": {"sites": {"Sr1": {"Vzz_1e21_V_per_m2": 3.29, "asymmetry": 0.05, "isotope": "87Sr", "quadrupole_coupling_size_MHz": 24.3, "highest_NQR_line_MHz": 4.04}, "Sr2": {"Vzz_1e21_V_per_m2": -3.13, "asymmetry": 0.09, "isotope": "87Sr", "quadrupole_coupling_size_MHz": 23.1, "highest_NQR_line_MHz": 3.85}, "Au": {"Vzz_1e21_V_per_m2": 38.0, "asymmetry": 0.22, "Vzz_axis": "at 88° to its shortest bond (to Au)", "isotope": "197Au", "quadrupole_coupling_size_MHz": 503, "highest_NQR_line_MHz": 253}, "Sb": {"Vzz_1e21_V_per_m2": 31.4, "asymmetry": 0.62, "isotope": "121Sb", "quadrupole_coupling_size_MHz": 412, "highest_NQR_line_MHz": 116}}}, "ground_state": {"method": "r²SCAN+rVV10", "program": "dft", "energy_above_hull_meV_per_atom": 79, "magnetic_order": "none"}, "notes_on_the_results": {"notes": ["By Löwdin's projections in the DFT code, Au's d orbitals hold 9.70 electrons, and dxy + dx²−y² − (dxz + dyz)/2 − dz² is 0.00, with z along the axis of Vzz. These counts move charge from anions to cations, so they compare only between sites with like neighbours, and to about 0.03 electron. A positive imbalance makes Vzz more positive, but uneven p orbitals, which aren't counted, often outweigh it.", "The gradient at Au is less sure than the known error says. Those of linear gold(I) were 11 to 38% too small, and those of square-planar gold(III) up to 1.9 mm/s off, most of all where the measured one is near zero.", "At Sr1, Sr2 and Sb, a coarser mesh of k-points may change the gradient by up to a quarter, or by 0.04 × 10²¹ V/m² where it is small."]}, "run_times": {"this_property": ["r²SCAN+rVV10 single point with electric field gradients (7 atoms, 1,944 k-points): 90 s on 16 vCPUs (Intel Xeon).", "r²SCAN+rVV10 single point with electric field gradients on a coarser k-mesh as a check (7 atoms, 972 k-points): 89 s on 4 vCPUs (Intel Xeon).", "r²SCAN+rVV10 single point (7 atoms, 480 k-points): 16 s on 16 vCPUs (AMD EPYC).", "Together these used 34 vCPU-minutes."]}}